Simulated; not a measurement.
{"formula": "KCdPS4", "space_group": "P2_1/m", "property": "orbital make-up of the electronic states", "method": {"name": "r²SCAN+rVV10, with Löwdin's projections of the states", "program": "our DFT code", "known_error": "In our tests on 61 crystals, our DFT code and VASP agreed within 0.05 eV on a centre and 1 point on a share nine times in ten, but another choice of orbitals often changes a share by 10 to 60% of itself, and typically moves a centre by 0.1 eV, or by 0.3 for an early metal's d and 0.7 for a metal's p."}, "notes": ["Our DFT code projects the states on free atoms' orbitals, made orthogonal by Löwdin's method, and our own script averages over energy, so counts and shares are approximate.", "A shell's centre is the mean energy of the middle 80% of its filled states, over all its element's atoms, and its marks are the means around their 10% and 90% points. Its count includes its share of the bonds, so a formally empty shell has one too.", "In our tests against measurement (in arXiv:1505.05245 and arXiv:2007.11150), r²SCAN put the d states of Zn and Cd 1.6 to 3.2 eV too high.", "Energies are from the valence-band top, and states are counted down to −17 eV. A shell may have gaps between its marks, so its centre is a mean and needn't be a level. Weight in a distant band can pull a mark far out, and the centre too.", "The shares of the highest filled and the lowest empty state are means over any states that are degenerate with them. Those within 0.3 eV can differ, since a flatter band nearby can outweigh that state.", "The remaining notes are on the crystal's structure and ground state.", "The gap in r²SCAN+rVV10 is typically 20 to 30% too narrow, by our tests."], "caution": "Some of these results are doubtful; see the notes after them.", "values": {"filled_shells": {"K 3p": {"electrons_per_atom": 6.0, "centre_eV": -13.09, "lower_mark_eV": -13.3, "upper_mark_eV": -12.7}, "Cd 4d": {"electrons_per_atom": 10.0, "centre_eV": -7.74, "lower_mark_eV": -8.0, "upper_mark_eV": -7.4}, "P 3p": {"electrons_per_atom": 2.8, "centre_eV": null, "lower_mark_eV": null, "upper_mark_eV": -4.2}, "S 3p": {"electrons_per_atom": 4.8, "centre_eV": -2.19, "lower_mark_eV": -5.7, "upper_mark_eV": -0.4}}, "shares_within_0.3_eV_of_the_valence_band_top_percent": {"S 3p": 96, "Cd 4d": 2, "the rest": 2}, "shares_within_0.3_eV_of_the_conduction_band_bottom_percent": {"S 3p": 30, "P 3p": 6, "the rest": 64}, "shares_of_the_highest_filled_state_percent": {"S 3p": 97, "Cd 4d": 2, "the rest": 1}, "shares_of_the_lowest_empty_state_percent": {"S 3p": 32, "P 3p": 3, "the rest": 65}}, "structure": {"cell": {"a": 6.232, "b": 6.679, "c": 8.301, "beta": 107.14}, "sites": [["K", "2e", 0.2595, 0.25, 0.0647], ["Cd", "2e", 0.2296, 0.25, 0.5457], ["P", "2e", 0.7856, 0.25, 0.6744], ["S", "2e", 0.5813, 0.25, 0.433], ["S", "2e", 0.5979, 0.25, 0.8366], ["S", "4f", 0.0017, 0.0088, 0.7145]], "relaxed_in": "r²SCAN+rVV10", "starting_structure": "a calculated one from the Alexandria database"}, "ground_state": {"method": "r²SCAN+rVV10", "program": "our DFT code", "energy_above_hull_meV_per_atom": 7, "magnetic_order": "none"}, "notes_on_the_results": {"notes": ["Part of P 3p lies far down, among the s bands, which pull its lower mark down to −12.9 eV, and can pull its centre too, which comes out at −7.69 eV, so neither is given as a value.", "The highest energy at which K 3p holds most of the states is −13.00 eV, and the next band begins 0.05 eV above that.", "The rest of the states lies in shells that aren't named, such as most elements' outer s, or in no orbital, as between the atoms. At the conduction-band bottom it is so large that the named shells are a poor description. Most metals' empty p shells aren't projected on, so their neighbours' counts and shares take in part of that weight."]}, "run_times": {"this_property": ["Our DFT code, r²SCAN+rVV10 single point with density of states (14 atoms, 80 k-points, 630-point k-mesh for the density of states): 55 s on 16 vCPUs (Intel Xeon)."]}}